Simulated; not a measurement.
{"material": "amorphous Hf₆₈Ta₃₂ oxide", "nominal_atomic_percent": {"Hf": 21.52, "O": 68.35, "Ta": 10.13}, "how_its_cells_were_made": "The learned potential PET-MAD-S 1.6 cooled 6 melts of about 99 atoms (starting temperature 4400 to 4500 K) at 97 to 99 K/ps, with its pressure corrected to DFT's, to 45% of their starting temperature, and then to 300 K in a few ps. VASP, in r²SCAN+rVV10 without spin, then relaxed each glass's atoms and volume at 0 K. Springs kept the hot anions from pairing. So fast a quench leaves more disorder than a real glass has, and the composition may really crystallise or unmix.", "cell": "Number 6 of 6. One cell's values scatter about the glass's.", "atoms_in_the_cell": {"Hf": 22, "O": 69, "Ta": 10}, "structure": {"method": "A learned potential's quench, last relaxed in r²SCAN+rVV10 by our DFT code.", "cubic_cell_side_angstrom": 10.583, "positions_angstrom": {"Hf": [[9.63, 1.67, 1.19], [1.04, 6.15, 1.59], [6.74, 1.8, 7.81], [10.04, 3.72, 9.42], [0.69, 9.09, 3.2], [6.64, 1.9, 2.69], [9.21, 6.77, 8.35], [3.69, 6.65, 3.84], [2.23, 1.07, 2.08], [8.79, 10.14, 6.62], [4.7, 2.02, 0.01], [7.23, 7.16, 5.72], [4.66, 9.63, 2.46], [3.27, 10.12, 9.13], [5.17, 9.9, 5.65], [5.4, 4.28, 5.3], [9.92, 1.39, 4.55], [6.8, 10.05, 10.2], [2.0, 10.55, 5.83], [1.4, 3.83, 4.25], [2.72, 4.68, 9.68], [7.88, 9.54, 3.45]], "O": [[1.65, 2.31, 5.68], [8.58, 8.17, 7.11], [3.94, 8.14, 9.01], [4.79, 8.4, 4.16], [4.74, 9.39, 0.31], [7.5, 5.11, 4.87], [5.81, 3.4, 1.4], [9.36, 8.83, 2.05], [8.17, 1.18, 5.66], [2.66, 5.27, 2.45], [2.88, 6.45, 0.14], [9.58, 6.51, 5.01], [2.61, 0.88, 7.69], [7.72, 0.06, 8.32], [0.46, 7.26, 7.54], [7.7, 5.86, 7.22], [8.51, 0.94, 2.89], [0.48, 0.06, 1.46], [0.04, 4.87, 3.11], [1.26, 9.58, 9.38], [6.11, 0.1, 3.61], [9.59, 9.77, 4.44], [6.28, 3.09, 9.43], [2.66, 9.7, 2.45], [0.29, 2.18, 10.33], [5.2, 5.39, 3.21], [4.4, 1.18, 1.97], [2.73, 2.69, 3.17], [5.56, 0.96, 6.57], [9.92, 4.96, 7.68], [4.36, 7.54, 1.94], [3.68, 2.95, 9.01], [1.24, 5.11, 5.74], [8.94, 10.52, 0.04], [6.88, 9.13, 1.68], [9.32, 7.87, 10.14], [5.37, 2.87, 3.87], [5.24, 6.25, 5.77], [1.14, 8.81, 5.28], [7.24, 9.24, 5.35], [6.62, 1.08, 0.77], [6.77, 7.83, 10.26], [6.79, 3.43, 6.56], [0.22, 2.3, 2.76], [1.0, 8.12, 1.16], [1.51, 7.19, 3.5], [5.44, 5.6, 10.32], [3.43, 3.6, 0.75], [9.57, 6.37, 1.73], [3.63, 0.17, 4.73], [5.77, 8.21, 6.98], [3.45, 9.28, 6.93], [3.59, 5.75, 8.15], [8.39, 5.34, 9.7], [3.42, 4.58, 4.54], [7.71, 7.36, 3.43], [2.91, 0.86, 0.03], [4.18, 3.37, 6.57], [9.78, 3.4, 5.2], [8.57, 3.2, 0.34], [1.15, 0.4, 3.94], [5.27, 0.56, 9.16], [7.33, 5.7, 1.61], [8.09, 3.54, 2.93], [2.85, 7.03, 5.74], [0.75, 5.0, 10.48], [1.41, 3.77, 8.33], [10.57, 0.44, 6.43], [8.73, 2.82, 7.97]], "Ta": [[0.75, 6.91, 5.73], [4.59, 7.31, 0.09], [8.02, 7.51, 1.23], [10.54, 9.33, 0.09], [2.65, 2.74, 7.32], [6.98, 4.43, 0.02], [4.07, 7.29, 7.16], [4.13, 3.91, 2.58], [8.71, 5.28, 3.25], [8.61, 4.16, 6.53]]}}, "density": {"method": "The volume that VASP's r²SCAN+rVV10 gave after the learned potential's quench.", "known_error": "It was 4% from the measured density (root mean square) in 45 oxide glasses and dense films.", "g_per_cm3": 9.58}, "thermal_conductivity": {"method": "Calculated by the harmonic theory of Allen and Feldman, in r²SCAN+rVV10 without spin, by our plane-wave PAW DFT code. That relaxed the cell's atoms again at its volume, to 0.003 eV/Å, and found its force constants by perturbation theory, at 500 eV and Γ. They were interpolated to 4×4×4 wavevectors, with the long-ranged forces of the Born charges. A mode's diffusivity sums its couplings to the others by the heat flux, and we gave that sum's delta function a Gaussian's standard deviation of 1.2 meV, which is four spacings of the lower half of the modes. The modes have Bose–Einstein statistics, and the structure is frozen at every temperature. Anharmonicity, the long free paths of sound waves, any electrons' heat and a film's interfaces are left out.", "known_error": "It usually reads low, and it failed its check on films. For about 55 bulk oxide glasses at room temperature, it gave a median 0.8 of the measured value, and 0.65 to 1.1 for eight in ten. About a quarter of those were measured as diffusivities, which we multiplied by our own heat capacities. For 19 oxide and nitride films the median was 0.8 too, but that range was 0.5 to 1.6, and it predicted the changes between one laboratory's films no better than assuming none. In–Zn and In–Ga–Zn oxides read 0.45 to 0.75, and no oxide of Hf or Zr could be checked. Other temperatures are nearly unchecked, and the cold values can be much lower still, as Si₃N₄'s was at 100 K.", "cautions": ["Some of these results are doubtful; see the notes after them."], "at_300_k_w_per_m_k": 0.879, "along_x_y_and_z_at_300_k_w_per_m_k": [0.845, 0.963, 0.829], "by_temperature_w_per_m_k": {"100 K": 0.425, "150 K": 0.59, "200 K": 0.717, "250 K": 0.811, "300 K": 0.879, "400 K": 0.966, "500 K": 1.01, "600 K": 1.04}, "notes_on_the_results": {"cautions": ["In this cell, some interpolated modes away from Γ are imaginary, and are left out."]}}, "dielectric_response": {"method": "Perturbation theory in r²SCAN+rVV10 by our DFT code, on a shifted 2×2×2 mesh, with the ions' part from the harmonic modes at Γ. One soft mode can dominate that part in a cell.", "known_error": "These weren't themselves checked against measurements. In 356 oxide cells both constants were a median 2% above those of a method in VASP, whose static constant erred by about 25% against measured oxides. That one was 1.6 to 1.8 times too high for five of nine films with much La or Zr, and only 0.4 to 0.6 of the four highest measured constants, those of Nb₂O₅, SrTa₂O₆, LaLuO₃ and a bismuth borate.", "electronic_dielectric_constant": 4.71, "static_dielectric_constant": 22.0, "mean_born_charges_e": {"Hf": 5.16, "O": -2.51, "Ta": 5.94}}, "run_times": ["r²SCAN+rVV10 relaxation, perturbation theory with a field and Allen–Feldman sums in our DFT code (101 atoms): 754 s on 16 vCPUs (AMD EPYC)."]}